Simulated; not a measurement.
{"formula": "V2O4F", "space_group": "Cc", "property": "infrared spectrum", "method": {"name": "r²SCAN+U (U = 1 eV on V), from the harmonic vibrations at Γ and the Born charges, with those charges from Berry phases, and with the electronic permittivity in HSE06", "program": "dft", "known_error": "In our tests of r²SCAN on 200 measured infrared and Raman lines of 41 crystals, half of the frequencies were within 1.6% and nine in ten within 7%, soft ones worst, but no intensity was compared with a measurement; none of those tests was on a magnet."}, "notes": ["In our tests HSE06's electronic permittivity was 5% below the measured one in MnO, and 7 to 25% below PBEsol+U's in four oxides.", "By symmetry, the optical modes are 19A′ + 20A″, seen in both Raman and infrared spectra.", "Only a few kinds of bond are examined in naming a mode's motion, so it may also stretch others.", "The magnetic order has less symmetry than the atoms, and the modes are averaged over its domains, so any splitting that it causes is left out.", "The lines are at their harmonic, transverse frequencies. Stability away from Γ wasn't calculated. Intensities are areas, averaged over directions and for a mole of the formula as it's written. A relative one has the largest as 100. Brackets give the direction of the field that is absorbed. Only the main shares of the kinetic energy are given.", "The remaining notes are on the crystal's structure and ground state.", "r²SCAN+U can choose the wrong magnetic order, or give one to a crystal that really has none.", "A U can give moments to a compound with one d electron that really has none, as it does the metal SrVO₃, and VO₂, whose ions really pair."], "caution": "Some of these results are doubtful; see the notes after them.", "structure": {"cell": {"a": 6.966, "b": 8.7, "c": 7.202, "beta": 114.46}, "sites": [["V", "4a", 0, 0.0245, 0], ["V", "4a", 0.004, 0.3373, 0.728], ["O", "4a", 0.0051, 0.0544, 0.2252], ["O", "4a", 0.2085, 0.4473, 0.8687], ["O", "4a", 0.3005, 0.0581, 0.0699], ["O", "4a", 0.4285, 0.2789, 0.3713], ["F", "4a", 0.0853, 0.2072, 0.5765]], "relaxed_in": "r²SCAN+U (U = 1 eV on V)", "starting_structure": "a calculated one from the Alexandria database"}, "values": {"infrared_active_lines": 39, "strongest_line_cm-1": 859, "its_intensity_km_per_mol": 2230, "total_intensity_km_per_mol": 8995, "highest_polar_longitudinal_frequency_cm-1": 1044, "lines": [{"frequency_cm-1": 6, "symmetry": "A″ (∥ b)", "relative_intensity": 0, "raman_active": true, "kinetic_energy": "O 65%, V 19%, F 16%"}, {"frequency_cm-1": 93, "symmetry": "A″ (∥ b)", "relative_intensity": 0, "raman_active": true, "kinetic_energy": "O 51%, F 27%, V 22%"}, {"frequency_cm-1": 94, "symmetry": "A′ (⊥ b)", "relative_intensity": 0, "raman_active": true, "kinetic_energy": "O 65%, V 23%"}, {"frequency_cm-1": 126, "symmetry": "A′ (⊥ b)", "relative_intensity": 0, "raman_active": true, "kinetic_energy": "O 42%, F 33%, V 25%"}, {"frequency_cm-1": 128, "symmetry": "A″ (∥ b)", "relative_intensity": 0, "raman_active": true, "kinetic_energy": "O 51%, V 27%, F 22%"}, {"frequency_cm-1": 177, "symmetry": "A′ (⊥ b)", "relative_intensity": 2, "raman_active": true, "kinetic_energy": "O 70%, V 26%"}, {"frequency_cm-1": 182, "symmetry": "A″ (∥ b)", "relative_intensity": 0, "raman_active": true, "kinetic_energy": "O 42%, V 33%, F 25%"}, {"frequency_cm-1": 198, "symmetry": "A′ (⊥ b)", "relative_intensity": 0, "raman_active": true, "kinetic_energy": "V 53%, O 25%, F 22%"}, {"frequency_cm-1": 205, "symmetry": "A″ (∥ b)", "relative_intensity": 0, "raman_active": true, "kinetic_energy": "O 75%, V 24%"}, {"frequency_cm-1": 221, "symmetry": "A′ (⊥ b)", "relative_intensity": 3, "raman_active": true, "kinetic_energy": "O 55%, F 31%"}, {"frequency_cm-1": 238, "symmetry": "A′ (⊥ b)", "relative_intensity": 2, "raman_active": true, "kinetic_energy": "O 55%, V 27%, F 18%"}, {"frequency_cm-1": 239, "symmetry": "A″ (∥ b)", "relative_intensity": 1, "raman_active": true, "kinetic_energy": "O 52%, V 33%"}, {"frequency_cm-1": 255, "symmetry": "A″ (∥ b)", "relative_intensity": 4, "raman_active": true, "kinetic_energy": "V 36%, O 35%, F 28%"}, {"frequency_cm-1": 257, "symmetry": "A′ (⊥ b)", "relative_intensity": 7, "raman_active": true, "kinetic_energy": "O 71%, V 25%"}, {"frequency_cm-1": 276, "symmetry": "A″ (∥ b)", "relative_intensity": 3, "raman_active": true, "kinetic_energy": "O 53%, V 41%"}, {"frequency_cm-1": 279, "symmetry": "A′ (⊥ b)", "relative_intensity": 0, "raman_active": true, "kinetic_energy": "O 44%, V 28%, F 28%"}, {"frequency_cm-1": 299, "symmetry": "A″ (∥ b)", "relative_intensity": 0, "raman_active": true, "kinetic_energy": "F 47%, O 41%"}, {"frequency_cm-1": 305, "symmetry": "A′ (⊥ b)", "relative_intensity": 25, "raman_active": true, "kinetic_energy": "O 55%, V 35%"}, {"frequency_cm-1": 323, "symmetry": "A′ (⊥ b)", "relative_intensity": 0, "raman_active": true, "kinetic_energy": "O 52%, F 38%"}, {"frequency_cm-1": 325, "symmetry": "A″ (∥ b)", "relative_intensity": 7, "raman_active": true, "kinetic_energy": "O 69%, V 24%"}, {"frequency_cm-1": 334, "symmetry": "A′ (⊥ b)", "relative_intensity": 9, "raman_active": true, "kinetic_energy": "O 81%, V 18%"}, {"frequency_cm-1": 343, "symmetry": "A″ (∥ b)", "relative_intensity": 2, "raman_active": true, "kinetic_energy": "O 71%, F 16%"}, {"frequency_cm-1": 354, "symmetry": "A″ (∥ b)", "relative_intensity": 8, "raman_active": true, "kinetic_energy": "O 67%, V 32%"}, {"frequency_cm-1": 363, "symmetry": "A′ (⊥ b)", "relative_intensity": 9, "raman_active": true, "kinetic_energy": "O 61%, V 36%"}, {"frequency_cm-1": 388, "symmetry": "A″ (∥ b)", "relative_intensity": 4, "raman_active": true, "kinetic_energy": "O 65%, V 28%"}, {"frequency_cm-1": 401, "symmetry": "A′ (⊥ b)", "relative_intensity": 7, "raman_active": true, "kinetic_energy": "O 74%, V 19%"}, {"frequency_cm-1": 424, "symmetry": "A″ (∥ b)", "relative_intensity": 7, "raman_active": true, "kinetic_energy": "O 51%, V 46%"}, {"frequency_cm-1": 442, "symmetry": "A′ (⊥ b)", "relative_intensity": 6, "raman_active": true, "kinetic_energy": "O 69%, V 26%", "motion": "stretches V–O"}, {"frequency_cm-1": 471, "symmetry": "A″ (∥ b)", "relative_intensity": 6, "raman_active": true, "kinetic_energy": "O 69%, V 30%"}, {"frequency_cm-1": 610, "symmetry": "A′ (⊥ b)", "relative_intensity": 13, "raman_active": true, "kinetic_energy": "F 62%, V 34%"}, {"frequency_cm-1": 612, "symmetry": "A″ (∥ b)", "relative_intensity": 7, "raman_active": true, "kinetic_energy": "F 65%, V 32%"}, {"frequency_cm-1": 804, "symmetry": "A′ (⊥ b)", "relative_intensity": 97, "raman_active": true, "kinetic_energy": "O 76%, V 23%", "motion": "stretches V–O"}, {"frequency_cm-1": 838, "symmetry": "A″ (∥ b)", "relative_intensity": 64, "raman_active": true, "kinetic_energy": "O 65%, V 35%", "motion": "stretches V–O"}, {"frequency_cm-1": 848, "symmetry": "A′ (⊥ b)", "relative_intensity": 2, "raman_active": true, "kinetic_energy": "O 70%, V 30%", "motion": "stretches V–O"}, {"frequency_cm-1": 859, "symmetry": "A′ (⊥ b)", "relative_intensity": 100, "raman_active": true, "kinetic_energy": "O 66%, V 34%", "motion": "stretches V–O"}, {"frequency_cm-1": 887, "symmetry": "A″ (∥ b)", "relative_intensity": 0, "raman_active": true, "kinetic_energy": "O 71%, V 29%", "motion": "stretches V–O"}, {"frequency_cm-1": 929, "symmetry": "A″ (∥ b)", "relative_intensity": 1, "raman_active": true, "kinetic_energy": "O 88%", "motion": "stretches V–O"}, {"frequency_cm-1": 932, "symmetry": "A′ (⊥ b)", "relative_intensity": 3, "raman_active": true, "kinetic_energy": "O 94%", "motion": "stretches V–O"}, {"frequency_cm-1": 1031, "symmetry": "A″ (∥ b)", "relative_intensity": 0, "raman_active": true, "kinetic_energy": "O 80%, V 19%", "motion": "stretches V–O"}]}, "ground_state": {"method": "r²SCAN+U", "program": "dft", "energy_above_hull_meV_per_atom": 61, "magnetic_order": "antiferromagnetic"}, "notes_on_the_results": {"notes": ["Those differ slightly, which adds to the error of any difference between the runs, and can by itself fail a check.", "The second strongest line, at 804 cm⁻¹, is 97% as strong as the strongest, so a small error could make them change places.", "The Born charges, as means over directions and each element's atoms, are 4.75 for V, −2.09 for O and −1.15 for F. A line's dipole needn't follow from the mean Born charges, since their principal values run from 2.95 to 6.41 for V, from −5.15 to −0.54 for O and from −2.48 to −0.43 for F.", "The polar mode at 6 cm⁻¹ is so soft that a small error in the forces would move it far.", "The lowest vibration at Γ, at 6 cm⁻¹, is too near zero to tell whether the crystal would distort."]}, "run_times": {"this_property": ["r²SCAN+U finite-difference Γ-point phonons with their ground state (28 atoms, 72 k-points, spin-polarised): 40 min on 16 vCPUs (AMD EPYC).", "r²SCAN+U single point with Berry-phase polarisation, 85 runs (28 atoms, 140 k-points, spin-polarised): 56 s to 2.9 min each on 16 vCPUs, summing to 2.1 h.", "HSE06 single point (28 atoms, 24 k-points, spin-polarised): 15 min on 16 vCPUs (AMD EPYC).", "HSE06 DFPT permittivity and Born charges with their ground state (28 atoms, 24 k-points, spin-polarised): 69 min on 32 vCPUs (AMD EPYC).", "r²SCAN+U finite-difference Γ-point phonons with their ground state (28 atoms, 280 k-points, spin-polarised): 16 h on 16 vCPUs (AMD EPYC).", "Together these used 347 vCPU-hours."]}}